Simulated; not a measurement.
{"formula": "Pm2MnCl8", "space_group": "C2/m", "property": "magnetic ground state among collinear orders", "method": {"name": "r²SCAN+U+rVV10 (U = 1.7 eV on Mn)", "program": "our DFT code", "known_error": "On oxides and halides with a U in our tests, it told rightly whether a magnet has a net moment or is an antiferromagnet in 158 of 184, missed measured ordered moments by 0.3 μB on average, and gave an order to 10 of 11 that really have none. Its competing phases and elements may have used any of our builds. Put on one zero, their energies agreed within 0.13 meV per atom in nine of ten, but about one magnetic run in fifty ended in another state."}, "notes": ["The moments are spins alone, and a site's is that within a sphere whose radius is about 0.4 of its atom's shortest bond.", "A label such as Cl4 counts that element's sites, in the structure's order.", "Pm is calculated as trivalent, with its 4f electrons held in the core, so their moment and levels are left out. Its PAW file is pslibrary's, regenerated with an added f projector that was set by agreement with VASP.", "In our tests on five chlorides and bromides, the gap in r²SCAN with a U was up to 1.5 eV too narrow."], "caution": "Some of these results are doubtful; see the notes after them.", "structure": {"cell": {"a": 19.834, "b": 3.892, "c": 7.216, "beta": 94.43}, "sites": [["Pm", "4i", 0.3438, 0, 0.6758], ["Mn", "2a", 0, 0, 0], ["Cl", "4i", 0.1056, 0, 0.5329], ["Cl", "4i", 0.129, 0, 0.0334], ["Cl", "4i", 0.2609, 0, 0.3132], ["Cl", "4i", 0.4892, 0, 0.7698]], "relaxed_in": "r²SCAN+U+rVV10 (U = 1.7 eV on Mn)", "starting_structure": "a calculated one from the Alexandria database"}, "values": {"magnetic_order_without_4f_moments": "ferromagnetic", "kind_of_order_is_decided_in_this_method": false, "net_moment_without_4f_moments_μB_per_formula_unit": 5.0, "magnetisation_without_4f_moments_T": 0.21, "site_moments_without_4f_moments_μB": {"Mn": 4.51, "Cl4": 0.05}, "list_of_orders": [{"order": "spins opposed in none of the Mn–Mn pairs at 3.89 Å, all at 7.22 Å and all at 10.11 Å", "energy_meV_per_magnetic_atom": 0.0}, {"order": "spins opposed in none of the Mn–Mn pairs at 3.89 Å, all at 7.22 Å and none at 10.11 Å", "energy_meV_per_magnetic_atom": 0.0}, {"order": "spins opposed in none of the Mn–Mn pairs at 3.89 Å, none at 7.22 Å and all at 10.11 Å", "energy_meV_per_magnetic_atom": 0.0}, {"order": "parallel spins", "energy_meV_per_magnetic_atom": 0}, {"order": "spins opposed in all of the Mn–Mn pairs at 3.89 Å, all at 7.22 Å and half at 10.11 Å", "energy_meV_per_magnetic_atom": 2.2}]}, "ground_state": {"method": "r²SCAN+U+rVV10", "program": "our DFT code", "energy_above_hull_meV_per_atom": 39}, "notes_on_the_results": {"notes": ["By their coarse meshes of k-points, the list's energies can be several meV off.", "The magnetic order is undecided, since the lowest states are too close to rank with confidence. One of them has opposed spins and no net moment, and the values are for another.", "This is the lowest state found from 11 collinear starts. The list's distances and energies, per Mn, are from rougher runs with fewer k-points, on the structure relaxed from parallel spins. With the full k-points, and relaxed only where that promised a gain, the best other state lies within 0.1 meV per Mn of it. In the rougher runs, an opposed order at +2.2 meV per Mn has a gap in r²SCAN+U+rVV10 that is 0.09 eV wider than parallel spins'. The list leaves out further states, from +0.9 up."]}}